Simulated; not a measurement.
{"formula": "RbNaAsH", "space_group": "P3m1", "property": "relaxed structure and formation energy", "method": {"name": "r²SCAN+rVV10", "program": "dft"}, "notes": ["A learned potential took the relaxation's first steps, and DFT finished it. No distortion of lower symmetry was looked for, except any that an order of spins or orbitals brings, so the crystal may be unstable against one.", "The hull is built from a list of measured and predicted phases of these elements, in the same method. Most of those were relaxed by a learned potential and then loosely by DFT, which in a few left the potential's cell as it was.", "The formation energy leaves out zero-point energy, which matters with so much hydrogen.", "The formation energy is relative to bcc Rb, bcc Na, grey As and H₂ molecules.", "Our list of phases has no other structure of this formula, so none was compared.", "The gap in r²SCAN+rVV10 is typically 20 to 30% too narrow, by our tests."], "structure": {"cell": {"a": 5.13, "c": 4.547}, "sites": [["Rb", "1a", 0, 0, 0], ["Na", "1b", "1/3", "2/3", 0.4948], ["As", "1c", "2/3", "1/3", 0.4956], ["H", "1c", "2/3", "1/3", 0.8349]], "relaxed_in": "r²SCAN+rVV10", "before_relaxation": {"source": "a calculated one from the Alexandria database", "space_group": "P3m1", "cell": {"a": 5.2, "c": 4.642}, "sites": [["Rb", "1a", 0, 0, 0], ["Na", "1b", "1/3", "2/3", 0.4946], ["As", "1c", "2/3", "1/3", 0.4902], ["H", "1c", "2/3", "1/3", 0.8277]]}}, "values": {"formation_energy_eV_per_atom": -0.448, "energy_above_hull_meV_per_atom": 2, "cohesive_energy_eV_per_atom": 2.29, "band_gap_eV": 1.19, "gap_is_direct": false, "least_direct_gap_eV": 1.46, "density_g_per_cm3": 2.96, "volume_Å3_per_atom": 25.9, "magnetic_order": "none", "dimensions_of_bonding": 3, "is_polar": true, "nearest_neighbours_Å": {"As–H": 1.54, "Na–As": 2.96, "Rb–H": 3.06}, "neighbours": {"Rb": "3 H at 3.06 Å, 6 Na (3 at 3.72 and 3 at 3.75 Å) and 6 As (3 at 3.72 and 3 at 3.75 Å)", "Na": "3 As at 2.96 Å [NaAs₃ trigonal plane]", "As": "1 H at 1.54 Å, 3 Na at 2.96 Å and 6 Rb (3 at 3.72 and 3 at 3.75 Å)", "H": "1 As at 1.54 Å and 3 Rb at 3.06 Å"}, "lowest_mixture_of_other_formulas": [{"formula": "Na2AsH", "space_group": "Cmcm", "share_of_atoms": 0.5, "formation_energy_eV_per_atom": -0.435, "structure_is_from": "Alexandria"}, {"formula": "Rb2AsH", "space_group": "Cmcm", "share_of_atoms": 0.5, "formation_energy_eV_per_atom": -0.464, "structure_is_by_analogy": true}], "energy_above_that_mixture_meV_per_atom": 2}, "notes_on_the_results": {"notes": ["The relaxed crystal is itself among the listed phases, one from Alexandria.", "No moments survive from a start with parallel spins.", "The band gap is indirect, from A to Γ. The least direct gap lies at Γ."], "on_the_method": {"known_error": "On compounds with a large volume per atom in our tests, it missed measured formation enthalpies by 0.06 eV per atom and volumes by 1.7% on average. Its competing phases and elements may have used any of our builds. Put on one zero, their energies agreed within 0.13 meV per atom in nine of ten, but about one magnetic run in fifty ended in another state."}}, "run_times": {"relaxation_and_ground_state": ["The learned potential PET-MAD, first guess at the structure, which DFT may not use (4 atoms): 10 s on 4 vCPUs (Intel Xeon).", "r²SCAN+rVV10 single point, 2 runs (4 atoms): 7 s (486 k-points) and 10 s (5×5×5 k-mesh, spin-polarised) on 4 vCPUs.", "r²SCAN+rVV10 relaxation (4 atoms, 5×5×5 k-mesh, 5 steps): 5 s on 4 vCPUs (AMD EPYC).", "r²SCAN+rVV10 single point with band energies, 3 runs (4 atoms, 5×5×5 k-mesh): from 4 s (bands at 9 k-points) to 10 s (bands at 93 k-points) on 4 vCPUs, summing to 19 s.", "Together these used 3.4 vCPU-minutes."]}}